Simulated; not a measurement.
{"formula": "YHfIn", "space_group": "P4/nmm", "property": "orbital make-up of the electronic states", "method": {"name": "r²SCAN, with Löwdin's projections of the states", "program": "our DFT code", "known_error": "In our tests on 61 crystals, our DFT code and VASP agreed within 0.05 eV on a centre and 1 point on a share nine times in ten, but another choice of orbitals often changes a share by 10 to 60% of itself, and typically moves a centre by 0.1 eV, or by 0.3 for an early metal's d and 0.7 for a metal's p."}, "notes": ["Our DFT code projects the states on free atoms' orbitals, made orthogonal by Löwdin's method, and our own script averages over energy, so counts and shares are approximate.", "A shell's centre is the mean energy of the middle 80% of its filled states, over all its element's atoms, and its marks are the means around their 10% and 90% points. Its count includes its share of the bonds, so a formally empty shell has one too.", "Energies are from the Fermi level, and states are counted down to −17 eV. A shell may have gaps between its marks, so its centre is a mean and needn't be a level. Weight in a distant band can pull a mark far out, and the centre too.", "Densities of states are of both spins, and are converged to about 5%, except beside narrow peaks and in dips. Those at the Fermi level are averaged over about 0.1 eV, so beside a steep edge they take in its tail.", "The rest of the states lies in shells that aren't named, such as most elements' outer s, or in no orbital, as between the atoms. Most metals' empty p shells aren't projected on, so their neighbours' counts and shares take in part of that weight.", "The d shell of Y is wide enough to take in part of the neighbours' states, so its weight in the filled states and at the Fermi level can be too high.", "These states are calculated without spin–orbit coupling, which would split Hf 5d and In 5p."], "caution": "The crystal's structure or ground state is in some doubt; see the notes after the results.", "values": {"filled_shells": {"Y 4d": {"electrons_per_atom": 1.9, "centre_eV": -1.37, "lower_mark_eV": -4.8, "upper_mark_eV": -0.2}, "Hf 5d": {"electrons_per_atom": 3.0, "centre_eV": -1.26, "lower_mark_eV": -3.9, "upper_mark_eV": -0.3}, "In 5s": {"electrons_per_atom": 1.2, "centre_eV": -5.67, "lower_mark_eV": -6.8, "upper_mark_eV": -3.0}, "In 5p": {"electrons_per_atom": 2.6, "centre_eV": -1.59, "lower_mark_eV": -3.6, "upper_mark_eV": -0.4}}, "states_at_the_fermi_level_per_eV_per_atom": 0.61, "mean_states_per_eV_per_atom_in_ranges_from_the_fermi_level": {"−1.5 to 0 eV": 1.12, "−0.3 to 0 eV": 0.87, "0 to 0.3 eV": 0.65, "0 to 1.5 eV": 0.72}, "shares_at_the_fermi_level_percent": {"Hf 5d": 43, "Y 4d": 32, "In 5p": 18, "In 5s": 1, "the rest": 5}, "states_at_the_fermi_level_per_eV_per_atom_of_its_element": {"Y 4d": 0.59, "Hf 5d": 0.79, "In 5s": 0.02, "In 5p": 0.33}}, "structure": {"origin_choice": 2, "cell": {"a": 4.375, "c": 8.239}, "sites": [["Y", "2c", 0.25, 0.25, 0.3389], ["Hf", "2a", 0.75, 0.25, 0], ["In", "2c", 0.25, 0.25, 0.738]], "relaxed_in": "r²SCAN", "starting_structure": "a calculated one from the Alexandria database"}, "ground_state": {"method": "r²SCAN", "program": "our DFT code", "energy_above_hull_meV_per_atom": 72, "magnetic_order": "antiferromagnetic"}, "notes_on_the_results": {"notes": ["Within 1.5 eV of the Fermi level the density of states, per eV and atom and averaged over about 0.1 eV, is highest (1.79) at −0.50 eV. It stays above half of that from −1.28 to −0.18 eV. Within 1.5 eV of the Fermi level it is lowest (0.56) at the lower end of that range.", "The remaining notes are on the crystal's structure and ground state.", "DFT often gives a metal weak moments that the real one lacks, so this one's may not be real."]}, "run_times": {"this_property": ["Our DFT code, r²SCAN single point with density of states, 2 runs (12 atoms, 192 k-points, 900-point k-mesh for the density of states, spin-polarised): 86 s to 1.8 min each on 16 vCPUs (Intel Xeon).", "Our DFT code, r²SCAN single point with density of states (12 atoms, 576 k-points, 900-point k-mesh for the density of states, spin-polarised): 4.0 min on 32 vCPUs (AMD EPYC).", "Together these used 3.0 vCPU-hours."]}}